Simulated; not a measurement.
{"formula": "AlP", "crystal": "AlP", "space_group": "F-43m", "property": "how much a point defect lowers the lattice thermal conductivity", "of": {"defect": "Cr on Al's site", "site": "4a (0, 0, 0)", "charge": 1, "unpaired_electrons": 2, "guest's_distance_from_that_site_in_r²SCAN_Å": 0.0, "masses_amu": {"Cr": 52.0, "Al": 27.0}, "1e20_per_cm3_as_percent_of_the_atoms": 0.2}, "series": ["Defects on Al's site in AlP, at a charge of +1, as scatterers of heat", "Cr on Al's site in AlP, at each charge, as a scatterer of heat", "Cr on Al's site in different crystals, at a charge of +1, as a scatterer of heat"], "method": {"programs": "VASP 6.6.1 for the forces, phono3py 4.13 for three-phonon scattering and the Boltzmann equation, FourPhonon 1.3 for four-phonon scattering, and our own scripts for the sum over the three lowest branches, isotope scattering (by Tamura's formula), relaxations, force constants and T-matrix", "steps": ["The defect's spin and starting structure were taken from a separate search of ours in VASP, among several structures. By that search's energies in r²SCAN, set against HSE06's band edges, this is its stable charge for Fermi levels from 0 to 0.85 eV above the valence-band top, in a gap of 2.28 eV.", "It was relaxed in r²SCAN in supercells of 64 and 216 sites, and from r²SCAN's structure in HSE06 and in PBEsol in 64, each at that method's own lattice constants, in a uniform background charge, with its spin held. Since one k-point can distort a defect in the small supercell, r²SCAN relaxed it there with 4 symmetric ones, and the force that one alone then leaves was taken out of the other two methods' relaxations. Its distances and stretching constants are given for the large supercell in r²SCAN, and for the small one in the other two. ", "In each of those, force constants were calculated for the guest and its first neighbours, and for any far-moved or spin-bearing atoms and their neighbours, by moves of ±0.02 Å, with symmetry used for equivalent atoms. In r²SCAN's small supercell that was done for the nearest 17 atoms, out to about the second neighbours, and every method takes the outer ones' part from there. HSE06 and PBEsol take the change from the small supercell to the large one from r²SCAN. Further out, to about 11 Å, the change in the force constants comes from the defect's strain and the pure crystal's third-order constants.", "Each phonon's rate of scattering is the T-matrix's, which holds to all orders for one defect in an endless crystal (after Mingo and others, 2010). It's averaged over the defect's orientations, multiplied by the concentration, and added to the phonon's other rates. A rate that is given for a frequency is a weighted mean over the phonons within about 12% of it, each scaled to it as the fourth power (or within about 20% and as the square, for the pure crystal's). So near a sharp resonance it can be far from the rate at that very frequency. Mass and bonds interfere, so their separate parts don't add up to the whole. A resonance here is a frequency at which one scattering channel's phase shift rises through an odd multiple of π/2, where that channel scatters as strongly as it can. It may be sharp or very broad, and is counted only if the shift goes on by at least 0.1π before it falls back. The shifts are found with the crystal's spectrum smoothed over about 0.2% of its highest frequency, so a resonance that needs a sharper feature of that spectrum, such as a flat band's edge, isn't counted. In 200 tests on coarser grids of frequencies and wavevectors, 96% gave the same result within 3%. In the others the lowest resonance moved by up to 60%, or was found on only one grid.", "The pure crystal was relaxed in each method, at 0 K and with no thermal expansion. HSE06's was relaxed in r²SCAN with the hybrid's change in the forces and stress added, as found in a supercell of 64 atoms.", "Its harmonic force constants come from moving each atom by ±0.02 Å, in r²SCAN in a supercell of 216 atoms. HSE06's and PBEsol's are those, plus the method's own difference from r²SCAN in 64 atoms. Each supercell has one k-point, away from Γ, and a cutoff of 420 eV. The dipoles' long-range part has VASP's Born charges in PBEsol, and the electronic permittivity in r²SCAN from our DFT code. It's multiplied by 1.00 in HSE06 and 0.90 in PBEsol, as fitted to their distant force constants.", "Its third- and fourth-order constants were fitted to the forces in small, randomly shaken supercells, in r²SCAN and in PBEsol. HSE06 has no fit of its own. It takes r²SCAN's, with the third order multiplied by 1.00, the ratio of the two methods' cubic forces in one shaken supercell.", "The conductivity is the lattice's alone, with three-phonon, four-phonon and natural isotope scattering, and is a mean over directions unless one is named. Relaxation times were summed over a mesh of 29,791 wavevectors, except in the three lowest branches, which our own script summed over 6,000 distinct ones that crowd towards Γ. There the three- and four-phonon rates are interpolated, with the three-phonon ones near Γ calculated on meshes two and four times as fine. For longer waves than were calculated, both are taken to fall as the square of the frequency. What the full solution of the Boltzmann equation adds to the relaxation times' result was taken from a mesh of 9,261 wavevectors, and the tunnelling between branches was added."], "known_error": "This method missed our pass mark against measurements at 300 K. For 11 impurities that give few free carriers, r²SCAN's added thermal resistivity is typically off by a factor of 1.6, either way, where the mark was 1.5. The worst three are off by 2.5 to 3, and the conductivity itself typically by 22%. Of 21 pairs of their samples that differ clearly, 15 are in the right order. A twelfth impurity gave no result. It's much worse for dopants that give free carriers. For five in Si, 3C-SiC and GaN, the measured added resistivity is typically four times r²SCAN's, and can be far more, probably because the carriers' own scattering is left out. So these values aren't those of a crystal with that many free carriers. The change in the force constants is cut off beyond the nearest atoms, in every method alike. Against r²SCAN's own forces for a frozen sound wave, on ten dopants, that put the bonds' part of the scattering off by about 10% in the middle of the acoustic band, and by a typical factor of 1.5 (2.7 at worst) at the lowest frequencies tested, either way. Against published calculations of 12 defects, r²SCAN's added resistivity is within 40% for nine. For three shallow dopants it's about two to four times smaller than theirs, which we haven't explained."}, "results": {"r²SCAN": {"mean_conductivity_at_300_K_without_free_carriers_W_per_m_K": {"pure": 107, "1e17 per cm³": 107, "1e18 per cm³": 107, "1e19 per cm³": 99.8, "1e20 per cm³": 68.7, "1e21 per cm³": 29.6}, "defects_per_cm3_that_lower_it_by": {"a tenth": 1.5e+19, "half": 2.2e+20}, "with_1e20_defects_per_cm3": {"fall_at_300_K_percent": 36, "added_thermal_resistivity_at_300_K_m_K_per_kW": 5.3, "conductivity_at_300_K_with_part_of_the_scattering_W_per_m_K": {"the change of mass alone": 81.1, "the change of the bonds alone": 82.9}, "other_conductivities_W_per_m_K": {"at 200 K": {"pure": 195, "with_defects": 104}, "at 400 K": {"pure": 73.8, "with_defects": 52.3}, "at 600 K": {"pure": 44.3, "with_defects": 35.2}, "with boundaries that limit free paths to 20 nm, at 300 K": {"pure": 14.5, "with_defects": 11.7}, "with boundaries that limit free paths to 100 nm, at 300 K": {"pure": 37.5, "with_defects": 25.1}, "with boundaries that limit free paths to 1000 nm, at 300 K": {"pure": 76.3, "with_defects": 46.1}}, "below_which_half_of_the_heat_is_carried_by_relaxation_times_at_300_K": {"frequency_THz": {"pure": 3.4}, "free_path_nm": {"pure": 190}}, "mean_scattering_rates_of_phonons_at_300_K_per_ns": {"1 THz": {"by_the_defects": 0.079, "by_their_mass_alone": 0.031, "by_their_bonds_alone": 0.051, "in_the_pure_crystal": 2.7}, "1.5 THz": {"by_the_defects": 0.43, "by_their_mass_alone": 0.18, "by_their_bonds_alone": 0.28, "in_the_pure_crystal": 5.5}, "2 THz": {"by_the_defects": 1.6, "by_their_mass_alone": 0.77, "by_their_bonds_alone": 0.94, "in_the_pure_crystal": 6.9}, "3 THz": {"by_the_defects": 18, "by_their_mass_alone": 11, "by_their_bonds_alone": 5.0, "in_the_pure_crystal": 25}, "4 THz": {"by_the_defects": 69, "by_their_mass_alone": 37, "by_their_bonds_alone": 20, "in_the_pure_crystal": 40}, "6 THz": {"by_the_defects": 61, "by_their_mass_alone": 22, "by_their_bonds_alone": 43, "in_the_pure_crystal": 56}}}, "lowest_resonance": "none up to 7.2 THz, below which over 90% of the pure crystal's heat is carried", "the_guest's_neighbours": [{"to": "4 P", "distance_Å": 2.32, "stretching_constant_eV_per_Å2": 7.3}], "Al's_neighbours_in_the_pure_crystal": [{"to": "4 P", "distance_Å": 2.37, "stretching_constant_eV_per_Å2": 6.3}], "principal_stiffnesses_against_moving_that_atom_alone_eV_per_Å2": {"Cr": [13.1, 13.1, 13.1], "Al in the pure crystal": [11.3, 11.3, 11.3]}}, "HSE06": {"mean_conductivity_at_300_K_without_free_carriers_W_per_m_K": {"pure": 107, "1e17 per cm³": 107, "1e18 per cm³": 106, "1e19 per cm³": 98.4, "1e20 per cm³": 65.5, "1e21 per cm³": 27.6}, "defects_per_cm3_that_lower_it_by": {"a tenth": 1.3e+19, "half": 1.9e+20}, "with_1e20_defects_per_cm3": {"fall_at_300_K_percent": 39, "added_thermal_resistivity_at_300_K_m_K_per_kW": 5.9, "conductivity_at_300_K_with_part_of_the_scattering_W_per_m_K": {"the change of mass alone": 81.2, "the change of the bonds alone": 78.6}, "other_conductivities_W_per_m_K": {"at 200 K": {"pure": 194, "with_defects": 97.8}, "at 400 K": {"pure": 73.2, "with_defects": 50.1}, "at 600 K": {"pure": 44.3, "with_defects": 34.2}, "with boundaries that limit free paths to 20 nm, at 300 K": {"pure": 14.3, "with_defects": 11.2}, "with boundaries that limit free paths to 100 nm, at 300 K": {"pure": 36.7, "with_defects": 23.6}, "with boundaries that limit free paths to 1000 nm, at 300 K": {"pure": 75.0, "with_defects": 43.2}}, "below_which_half_of_the_heat_is_carried_by_relaxation_times_at_300_K": {"frequency_THz": {"pure": 3.2}, "free_path_nm": {"pure": 220}}, "mean_scattering_rates_of_phonons_at_300_K_per_ns": {"1 THz": {"by_the_defects": 0.094, "by_their_mass_alone": 0.031, "by_their_bonds_alone": 0.064, "in_the_pure_crystal": 2.7}, "1.5 THz": {"by_the_defects": 0.52, "by_their_mass_alone": 0.19, "by_their_bonds_alone": 0.35, "in_the_pure_crystal": 5.5}, "2 THz": {"by_the_defects": 1.9, "by_their_mass_alone": 0.79, "by_their_bonds_alone": 1.2, "in_the_pure_crystal": 6.8}, "3 THz": {"by_the_defects": 33, "by_their_mass_alone": 12, "by_their_bonds_alone": 7.3, "in_the_pure_crystal": 24}, "4 THz": {"by_the_defects": 82, "by_their_mass_alone": 37, "by_their_bonds_alone": 36, "in_the_pure_crystal": 42}, "6 THz": {"by_the_defects": 64, "by_their_mass_alone": 22, "by_their_bonds_alone": 49, "in_the_pure_crystal": 55}}}, "lowest_resonance": "none up to 7.2 THz, below which over 90% of the pure crystal's heat is carried", "the_guest's_neighbours": [{"to": "4 P", "distance_Å": 2.34, "stretching_constant_eV_per_Å2": 6.8}], "Al's_neighbours_in_the_pure_crystal": [{"to": "4 P", "distance_Å": 2.37, "stretching_constant_eV_per_Å2": 6.5}], "principal_stiffnesses_against_moving_that_atom_alone_eV_per_Å2": {"Cr": [12.2, 12.2, 12.2], "Al in the pure crystal": [11.4, 11.4, 11.4]}}, "PBEsol": {"mean_conductivity_at_300_K_without_free_carriers_W_per_m_K": {"pure": 84.3, "1e17 per cm³": 84.2, "1e18 per cm³": 83.8, "1e19 per cm³": 79.7, "1e20 per cm³": 58.2, "1e21 per cm³": 26.6}, "defects_per_cm3_that_lower_it_by": {"a tenth": 2e+19, "half": 3e+20}, "with_1e20_defects_per_cm3": {"fall_at_300_K_percent": 31, "added_thermal_resistivity_at_300_K_m_K_per_kW": 5.3, "conductivity_at_300_K_with_part_of_the_scattering_W_per_m_K": {"the change of mass alone": 67.6, "the change of the bonds alone": 66.5}, "other_conductivities_W_per_m_K": {"at 200 K": {"pure": 153, "with_defects": 89.1}, "at 400 K": {"pure": 57.6, "with_defects": 43.6}, "at 600 K": {"pure": 34.6, "with_defects": 28.8}, "with boundaries that limit free paths to 20 nm, at 300 K": {"pure": 12.0, "with_defects": 9.84}, "with boundaries that limit free paths to 100 nm, at 300 K": {"pure": 28.6, "with_defects": 20.5}, "with boundaries that limit free paths to 1000 nm, at 300 K": {"pure": 57.2, "with_defects": 38.0}}, "below_which_half_of_the_heat_is_carried_by_relaxation_times_at_300_K": {"frequency_THz": {"pure": 2.6}, "free_path_nm": {"pure": 310}}, "mean_scattering_rates_of_phonons_at_300_K_per_ns": {"1 THz": {"by_the_defects": 0.12, "by_their_mass_alone": 0.039, "by_their_bonds_alone": 0.09, "in_the_pure_crystal": 3.0}, "1.5 THz": {"by_the_defects": 0.69, "by_their_mass_alone": 0.25, "by_their_bonds_alone": 0.52, "in_the_pure_crystal": 6.0}, "2 THz": {"by_the_defects": 2.6, "by_their_mass_alone": 1.1, "by_their_bonds_alone": 1.9, "in_the_pure_crystal": 7.8}, "3 THz": {"by_the_defects": 36, "by_their_mass_alone": 22, "by_their_bonds_alone": 13, "in_the_pure_crystal": 37}, "4 THz": {"by_the_defects": 63, "by_their_mass_alone": 30, "by_their_bonds_alone": 35, "in_the_pure_crystal": 71}, "6 THz": {"by_the_defects": 56, "by_their_mass_alone": 17, "by_their_bonds_alone": 46, "in_the_pure_crystal": 87}}}, "lowest_resonance": "none up to 6.7 THz, below which over 90% of the pure crystal's heat is carried", "the_guest's_neighbours": [{"to": "4 P", "distance_Å": 2.29, "stretching_constant_eV_per_Å2": 7.8}], "Al's_neighbours_in_the_pure_crystal": [{"to": "4 P", "distance_Å": 2.37, "stretching_constant_eV_per_Å2": 6.3}], "principal_stiffnesses_against_moving_that_atom_alone_eV_per_Å2": {"Cr": [13.6, 13.6, 13.6], "Al in the pure crystal": [10.8, 10.8, 10.8]}}}, "agreement": "At 300 K, 1e20 of these defects per cm³ lower the mean conductivity by 36% in r²SCAN, 39% in HSE06 and 31% in PBEsol. So the methods agree closely on the added resistivity, whose largest value is 1.13 times the smallest. Beside that of the Al that it replaces, the guest's mean stiffness is 16% higher in r²SCAN, 7% higher in HSE06 and 26% higher in PBEsol. In every method the changes of mass and of the bonds scatter about equally. None of them has a resonance in the range that was searched.", "structure": {"host": {"cell_in_Å": {"r²SCAN": {"a": 5.473}, "HSE06": {"a": 5.47}, "PBEsol": {"a": 5.471}}, "sites_in_r²SCAN": [["Al", "4a", 0.0, 0.0, 0.0], ["P", "4c", 0.25, 0.25, 0.25]], "starting_structure": "a measured one from the Crystallography Open Database"}, "the_guest's_place_in_r²SCAN_as_fractions_of_the_cell": [0.001, 0.001, 0.999], "nearby_atoms_in_r²SCAN_in_Å_from_the_guest_with_x_along_a_and_y_in_the_plane_of_a_and_b": [["Cr", 0.0, 0.0, 0.0], ["P", 1.34, 1.34, 1.35], ["P", -1.34, -1.34, 1.34], ["P", -1.35, 1.34, -1.34], ["P", 1.34, -1.35, -1.34], ["Al", 2.74, 2.74, -0.02], ["Al", 0.02, 2.74, -2.74], ["Al", 2.74, 0.02, -2.74], ["Al", -2.74, -2.74, -0.02], ["Al", -2.75, -0.03, -2.74], ["Al", 2.74, -0.03, 2.75], ["Al", 0.02, -2.74, 2.74], ["Al", 2.74, -2.75, 0.03], ["Al", -0.03, -2.75, -2.74], ["Al", -2.75, 2.74, 0.03], ["Al", -2.74, 0.02, 2.74], ["Al", -0.03, 2.74, 2.75]]}, "notes": {"on all the methods": ["These values are for this defect alone, spread at random, with no clusters or precipitates. The higher concentrations may be far more than the crystal can dissolve.", "A charged defect comes with free carriers or with other defects that balance its charge, and their own scattering is left out, as is any heat that carriers conduct. For a shallow dopant, the free carriers can scatter more than the dopant does.", "The charge's pull on the ions is included only within the supercell. In 16 tests in r²SCAN, carrying it on to 11 Å by Coulomb's law typically raised the added resistivity by about 10% (from −4 to +21%), so it's probably a little low here, unless other charges screen that pull. The rates at the lowest frequencies typically rose by half, and at most nearly threefold, while some others fell. In 56 more tests it moved the lowest resonance by over 10% in about a tenth, and at most by a factor of two.", "Scattering by the defect's spin, or by its hopping between equivalent distortions, is left out.", "Spin–orbit coupling is left out.", "In r²SCAN, the added resistivity at 1e20 per cm³ changes by 0.12% without the finest mesh of wavevectors, by relaxation times, and by 0.98% if the second neighbours' own force constants come from the strain alone.", "The pure crystal's own force constants and scattering rates were calculated once beforehand, in 86 core-hours, which the runs below leave out.", "VASP prints its BRMIX warning once in a charged cell's first, rough run, since that starts from neutral atoms' density. That one is harmless."]}, "run_times": ["r²SCAN relaxation in VASP, 2 runs (64 to 216 atoms): 832 to 1,645 s each on 32 vCPUs (AMD EPYC, Intel Xeon).", "r²SCAN relaxation in VASP (64 atoms): 155 s on 16 vCPUs (AMD EPYC).", "r²SCAN force constants in VASP (64 atoms): 1,248 s on 16 vCPUs (AMD EPYC).", "the change in the force constants, and the supercell's stability, 4 runs: 2 s each on 4 vCPUs (AMD EPYC).", "r²SCAN force constants in VASP, 2 runs (216 atoms): 3,383 to 4,742 s each on 32 vCPUs (AMD EPYC, Intel Xeon).", "the T-matrix, and the Boltzmann equation in phono3py, 3 runs: 276 to 335 s each on 16 vCPUs (Intel Xeon).", "the scattering's phase shifts, for any resonances, 3 runs: 62 to 107 s each on 16 vCPUs (AMD EPYC, Intel Xeon).", "HSE06 relaxation in VASP (64 atoms): 860 s on 16 vCPUs (AMD EPYC).", "HSE06 single point, with the orbitals' phases, in VASP (64 atoms): 320 s on 16 vCPUs (AMD EPYC).", "HSE06 force constants in VASP, 2 runs (64 atoms): 1,744 to 1,962 s each on 16 vCPUs (AMD EPYC, Intel Xeon).", "PBEsol relaxation in VASP (64 atoms): 229 s on 16 vCPUs (AMD EPYC).", "PBEsol force constants in VASP (64 atoms): 431 s on 16 vCPUs (AMD EPYC)."]}